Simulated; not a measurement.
{"formula": "MgNiRh", "space_group": "Imma", "property": "optical response and colour of a metal", "method": {"name": "r²SCAN", "program": "dft", "known_error": "In our tests on 21 metals, its reflectance near 633 nm missed the measured one by 4 percentage points in the median, but by 19 to 28 in copper, TiN and AuAl₂, and in an earlier test by 38 in VN."}, "notes": ["The spectrum is that of independent particles, without local fields or spin–orbit coupling. The free electrons' damping isn't calculated, but taken as 0.1 eV. The transitions between bands are smeared by 0.1 eV, and their lifetimes, which would smooth peaks and dips, are left out.", "A reflectance is a flat surface's at normal incidence, and the colour is that of its mirror reflection in daylight. They and ε are means over polarisations. The film is free-standing and has that mean ε, and the sunlight is AM1.5G. The sphere is far smaller than the wavelength, and a value for a range is a mean over photon energy.", "The lowest plasmon is taken as the first energy at which ε₁ rises through zero with an ε₂ under 2, or under 5 if that zero is sharp. The strongest peak of energy loss can lie far higher. Over 8 eV ε₁ often grazes zero, so the plasmon can be many eV wide, and another zero could have counted. Its energy hasn't been tested against measurement."], "structure": {"cell": {"a": 4.769, "b": 5.156, "c": 6.949}, "sites": [["Mg", "4e", 0, 0.25, 0.624], ["Ni", "4c", 0.25, 0.25, 0.25], ["Rh", "4a", 0, 0, 0]], "relaxed_in": "r²SCAN", "starting_structure": "a calculated one from the Alexandria database"}, "values": {"unscreened_plasma_energy_of_free_electrons_eV": 4.63, "least_unscreened_plasma_energy_over_polarisations_eV": 4.08, "polarisation_of_plasmon_and_onset": "along b", "lowest_plasmon_eV": 10.2, "interband_onset_eV": null, "reflectance_percent": {"450 nm": 61, "550 nm": 64, "633 nm": 69, "650 nm": 70}, "permittivity_at_633_nm": {"ε1": -13, "ε2": 18}, "interband_ε2": {"0.5 eV": 119, "0.75 eV": 77, "1 eV": 54, "1.25 eV": 39, "1.5 eV": 27, "2 eV": 17, "3 eV": 10, "5 eV": 6.4}, "plasmonic_quality_−ε1/ε2_at_633_nm": 0.71, "colour_CIELAB": {"L*": 84, "a*": 2, "b*": 3, "C*": 4}, "sunlight_absorbed_by_an_opaque_piece_percent": 30, "daylight_through_a_10_nm_film_percent": 25, "width_of_hyperbolic_range_eV": 0.0, "absorption_of_a_small_sphere_in_water_um2_per_um3": {"400 to 700 nm": 17, "700 to 1350 nm": 3.4}, "mean_interband_ε2_from_800_to_2500_nm": 59}, "ground_state": {"method": "r²SCAN", "program": "dft", "energy_above_hull_meV_per_atom": 62, "magnetic_order": "none"}, "notes_on_the_results": {"notes": ["The free electrons' plasma energy is 4.63 eV (4.1 along a, 5.2 along b and 4.5 along c). The plasmon is given for light polarised along b, where the crystal conducts best. With the transitions between bands, the lowest plasmon lies at 10.20 eV, where that polarisation's ε₁ rises through zero and ε₂, with the free electrons' part, is 1.9.", "For light polarised along b, the ε₂ of the transitions between bands is already over 1 at 0.3 eV, the lowest energy that is looked at, so no onset is given. A clear window, in which it stays under 1 just above the plasmon, is looked for only where the plasmon lies under 5 eV.", "At 633 nm, depending on the polarisation, it reflects 67% along a, 73% along b and 68% along c, a contrast of 6 points.", "The absorption of a small sphere of it in water has no strong, clear peak between 0.5 and 5 eV, but rises to 84 μm² per μm³ by 5 eV. The sphere's plasmon needs ε₁ near −3.5 and a small ε₂."]}, "run_times": {"this_property": ["r²SCAN single point with independent-particle optics (6 atoms, 9×9×9 k-mesh, 94 bands, k·p interpolation between the k-points): 81 s on 4 vCPUs (AMD EPYC)."]}}